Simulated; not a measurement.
{"material": "Rh(111) on WO₃(001) (monoclinic tungsten trioxide structure)", "family": "metal films on oxides and halides", "design": {"metal": "Rh(111)", "substrate": "WO3(001)"}, "interface": "Rh(111) on WO₃(001) (monoclinic tungsten trioxide structure)", "metal_structure": "fcc", "model": "A clean film on a clean face, at 0 K. It is strained to a common cell with at least six of its atoms to a layer, and never to a smaller one or a multiple of that, even where the two lattices match, so it usually meets the face at many different sites. The work of adhesion is the work to part them, or twice the metal's surface energy if that is less. The contact angle follows from it by the Young–Dupré equation.", "method": "r²SCAN+rVV10 with PAW at 450 eV, in the DFT code. The learned potential PET-MAD searched for the face's reconstruction and the film's placing, and DFT relaxed the lowest that it found, with the ceramic's lower half held and the film's outer layers rigid. There is no dipole correction. Each material's crystal and surface energy, and an insulator's band edges, were calculated once beforehand, and aren't among this design's timed runs.", "check_against_measurements": {"summary": "The work of adhesion was compared with published wetting, mostly read at second hand (Harding 1970, Ogino 1973, Li 1992, Gladkikh 2015, and others). Nearly all is of liquid drops, whose works were divided by 0.78, the median ratio of the liquids' measured tensions to the calculated surface energies. On 46 pairs, changes were 0.73 J/m² off, against 0.84 for predicting none, but changes of substrate alone were no better than predicting none, and Fe, Co and Ni on silica came out about 1 J/m² too low. So the least change is supported only for a change of metal. A single contact angle, fitted to all pairs, does better, at 0.60. Pairs that reacted in the laboratory were left out, though some are allowed here, such as Ti on MgO. The angle was not scored, and the height and the barrier are unchecked. Three pairs that were found later, on Y₂O₃ and BaTiO₃, were missed by 0.4 to 0.6 J/m², and leave those figures nearly as they are. Only 16 of the listed crystals were compared, so the rest are unchecked, as are films of Sb, Bi and compounds.", "properties": {"work of adhesion": {"bar": "missed, with an error in a change of 0.73 J/m² where at most 0.45 was allowed, and 73% of signs right where 80% were needed", "least_change_taken_as_resolved": "0.8 J/m²"}}, "failed": {"a work of adhesion's change between two substrates": "an error in a change of 0.68 J/m², against a bar of 0.45 and 0.60 for predicting no change"}}, "warnings": ["A barrier below about 1 eV may be no barrier at all, since r²SCAN's Fermi level stops near its own conduction edge, which lies up to 0.8 eV below HSE06's.", "There is no Hubbard U, and no spin unless the metal is a magnet, so electrons that pass to the oxide's cations are poorly described."], "work_of_adhesion_J_per_m2": 0.83, "work_to_part_J_per_m2": 0.83, "work_to_part_before_sides_relax_J_per_m2": 1.02, "work_to_part_by_PET_MAD_J_per_m2": 0.45, "given_back_as_sides_relax_J_per_m2": {"film": 0.02, "ceramic": 0.17}, "contact_angle_degrees": 133, "metal_surface_energy_J_per_m2": 2.67, "ceramic_surface_energy_mean_of_both_faces_J_per_m2": 0.64, "first_layer_above_highest_ceramic_atom_angstrom": 1.95, "first_layer_to_nearest_ceramic_atom": {"Rh–O": {"least_angstrom": 1.99, "mean_angstrom": 2.9, "film_atoms": 17, "film_atoms_near_the_least": 4, "near_means_within_angstrom": 0.35}, "Rh–W": {"least_angstrom": 3.68, "mean_angstrom": 4.21, "film_atoms": 17, "film_atoms_near_the_least": 4, "near_means_within_angstrom": 0.35}}, "in_the_top_angstrom_of_a_cell_of_the_bare_face": "2 O", "area_angstrom2": 108.2, "film_principal_strains": [0.035, -0.0107], "angle_as_laid_between_film_shortest_in_plane_bond_and_face_shortest_repeat_degrees": 18.8, "k_mesh": [4, 2, 1], "electron_barrier_with_HSE06_edges_eV": 0.35, "ceramic_HSE06_gap_on_its_mesh_eV": 3.1, "barrier_range_over_the_middle_atoms_eV": 0.35, "barrier_definition": "The bulk's HSE06 conduction edge, lined up on the electrostatic potential at the slab's middle atoms, less the slab's r²SCAN+rVV10 Fermi level. The range is the span of those atoms' line-ups. That span is between single sites of a thin, relaxed slab, and isn't the mean's error. In 173 test designs the innermost atoms alone moved the mean by at most about 0.25 eV.", "bulk_HSE06_and_r2SCAN_edges_seconds_on_16_CPUs": 1172, "crystals": ["WO₃ is indexed in P21/c, with a = 7.277 Å, b = 7.432 Å, c = 10.402 Å, β = 132.9°, as DFT relaxed it. It started from the Crystallography Open Database's entry 2106382, which PET-MAD relaxed first."], "structure_relaxed_by_PET_MAD": {"cell_angstrom": [[7.277, 0.0, 0.0], [0.0, 14.865, 0.0], [0.0, 0.0, 35.277]], "elements": ["O", "O", "O", "O", "O", "O", "O", "O", "O", "O", "W", "W", "W", "W", "O", "O", "O", "O", "W", "W", "W", "W", "O", "O", "O", "O", "O", "O", "O", "O", "O", "O", "O", "O", "O", "O", "O", "O", "O", "O", "O", "O", "W", "W", "W", "W", "O", "O", "O", "O", "W", "W", "W", "W", "O", "O", "O", "O", "O", "O", "O", "O", "O", "O", "O", "O", "O", "O", "O", "O", "O", "O", "O", "O", "W", "W", "W", "W", "O", "O", "O", "O", "W", "W", "W", "W", "O", "O", "O", "O", "O", "O", "O", "O", "O", "O", "O", "O", "O", "O", "O", "O", "O", "O", "O", "O", "W", "W", "W", "W", "O", "O", "O", "O", "W", "W", "W", "W", "O", "O", "O", "O", "O", "O", "O", "O", "O", "O", "Rh", "Rh", "Rh", "Rh", "Rh", "Rh", "Rh", "Rh", "Rh", "Rh", "Rh", "Rh", "Rh", "Rh", "Rh", "Rh", "Rh", "Rh", "Rh", "Rh", "Rh", "Rh", "Rh", "Rh", "Rh", "Rh", "Rh", "Rh", "Rh", "Rh", "Rh", "Rh", "Rh", "Rh", "Rh", "Rh", "Rh", "Rh", "Rh", "Rh", "Rh", "Rh", "Rh", "Rh", "Rh", "Rh", "Rh", "Rh", "Rh", "Rh", "Rh", "Rh", "Rh", "Rh", "Rh", "Rh", "Rh", "Rh", "Rh", "Rh", "Rh", "Rh", "Rh", "Rh", "Rh", "Rh", "Rh", "Rh"], "positions_angstrom": [[2.496, 3.862, 5.516], [2.496, 11.294, 5.516], [5.544, 0.292, 5.5], [5.544, 7.724, 5.5], [6.014, 5.604, 7.262], [6.014, 13.036, 7.262], [0.443, 0.199, 7.166], [0.443, 7.631, 7.166], [0.349, 3.53, 7.195], [0.349, 10.962, 7.195], [5.916, 3.893, 7.898], [5.916, 11.325, 7.898], [2.147, 7.356, 7.901], [2.147, 14.789, 7.901], [2.436, 1.771, 7.266], [2.436, 9.203, 7.266], [1.993, 5.554, 7.687], [1.993, 12.986, 7.687], [2.249, 3.606, 7.164], [2.249, 11.038, 7.164], [5.81, 0.164, 7.158], [5.81, 7.596, 7.158], [4.001, 7.247, 7.718], [4.001, 14.679, 7.718], [4.058, 3.915, 7.767], [4.058, 11.347, 7.767], [5.695, 1.956, 7.661], [5.695, 9.389, 7.661], [6.216, 4.09, 9.584], [6.216, 11.522, 9.584], [1.895, 0.189, 9.588], [1.895, 7.621, 9.588], [6.154, 7.292, 9.467], [6.154, 14.724, 9.467], [1.942, 3.378, 9.484], [1.942, 10.81, 9.484], [2.492, 5.518, 11.187], [2.492, 12.951, 11.187], [4.108, 3.466, 11.165], [4.108, 10.898, 11.165], [4.07, 0.284, 11.188], [4.07, 7.716, 11.188], [2.287, 7.246, 11.736], [2.287, 14.679, 11.736], [5.888, 3.876, 11.767], [5.888, 11.308, 11.767], [6.212, 1.935, 11.24], [6.212, 9.367, 11.24], [5.605, 5.664, 11.728], [5.605, 13.096, 11.728], [5.929, 0.155, 11.164], [5.929, 7.587, 11.164], [2.243, 3.537, 11.184], [2.243, 10.969, 11.184], [0.48, 4.001, 11.773], [0.48, 11.433, 11.773], [0.415, 7.172, 11.783], [0.415, 14.605, 11.783], [2.046, 1.812, 11.741], [2.046, 9.245, 11.741], [2.609, 7.055, 13.41], [2.609, 14.488, 13.41], [5.633, 3.508, 13.427], [5.633, 10.941, 13.427], [2.61, 3.924, 13.506], [2.61, 11.356, 13.506], [5.634, 0.377, 13.523], [5.634, 7.81, 13.523], [6.159, 5.586, 15.222], [6.153, 13.02, 15.226], [0.57, 0.206, 15.134], [0.56, 7.638, 15.144], [0.468, 3.44, 15.144], [0.458, 10.881, 15.146], [5.964, 3.856, 15.722], [5.952, 11.29, 15.737], [2.338, 7.269, 15.744], [2.352, 14.701, 15.744], [2.608, 1.756, 15.226], [2.596, 9.195, 15.24], [2.059, 5.491, 15.686], [2.061, 12.925, 15.68], [2.321, 3.549, 15.148], [2.309, 10.988, 15.149], [5.992, 0.158, 15.177], [5.977, 7.594, 15.179], [4.175, 7.156, 15.752], [4.188, 14.59, 15.77], [4.125, 3.908, 15.778], [4.112, 11.339, 15.794], [5.79, 1.875, 15.762], [5.783, 9.313, 15.758], [6.282, 3.982, 17.463], [6.267, 11.425, 17.474], [2.094, 0.107, 17.478], [2.09, 7.554, 17.478], [6.356, 7.194, 17.333], [6.441, 14.612, 17.343], [1.99, 3.375, 17.322], [1.917, 10.833, 17.355], [2.553, 5.499, 19.179], [2.519, 12.92, 19.268], [4.175, 3.507, 19.162], [4.14, 10.956, 19.058], [4.254, 0.168, 19.058], [4.231, 7.621, 19.202], [2.406, 7.313, 19.598], [2.447, 14.758, 19.6], [6.001, 3.771, 19.588], [5.947, 11.199, 19.61], [6.259, 1.847, 19.215], [6.231, 9.285, 19.208], [5.79, 5.626, 19.591], [5.797, 13.066, 19.633], [6.119, 0.015, 19.007], [6.085, 7.456, 19.007], [2.311, 3.583, 18.994], [2.271, 11.013, 19.024], [0.628, 3.92, 19.713], [0.572, 11.318, 19.785], [0.501, 7.222, 19.741], [0.539, 14.668, 19.797], [2.227, 1.845, 19.605], [2.212, 9.274, 19.644], [2.602, 7.156, 21.336], [2.856, 14.71, 21.305], [5.84, 3.54, 21.321], [5.576, 10.912, 21.303], [8.475, 1.813, 23.315], [13.211, 0.903, 23.313], [10.614, 0.043, 23.255], [8.933, 4.403, 23.304], [13.624, 3.543, 23.27], [11.029, 2.678, 23.317], [9.369, 7.04, 23.278], [6.788, 6.188, 23.303], [11.501, 5.305, 23.336], [9.769, 9.698, 23.304], [7.236, 8.791, 23.31], [11.98, 7.899, 23.312], [10.197, 12.273, 23.315], [7.676, 11.411, 23.326], [12.36, 10.539, 23.243], [8.036, 14.033, 23.322], [12.776, 13.193, 23.32], [10.038, 1.496, 25.433], [7.454, 0.624, 25.455], [12.137, -0.244, 25.412], [10.452, 4.117, 25.453], [7.857, 3.262, 25.414], [12.597, 2.376, 25.449], [10.902, 6.75, 25.457], [8.344, 5.89, 25.418], [13.042, 4.995, 25.444], [11.348, 9.392, 25.4], [8.77, 8.484, 25.437], [13.461, 7.62, 25.446], [11.749, 11.987, 25.443], [9.181, 11.112, 25.443], [6.614, 10.243, 25.45], [9.6, 13.741, 25.45], [7.031, 12.873, 25.448], [11.579, 1.197, 27.59], [9.011, 0.323, 27.59], [6.442, -0.552, 27.59], [12.007, 3.82, 27.59], [9.439, 2.946, 27.59], [6.871, 2.072, 27.59], [12.435, 6.444, 27.59], [9.867, 5.569, 27.59], [7.299, 4.695, 27.59], [12.863, 9.067, 27.59], [10.295, 8.192, 27.59], [7.727, 7.318, 27.59], [13.291, 11.69, 27.59], [10.723, 10.816, 27.59], [8.155, 9.941, 27.59], [11.151, 13.439, 27.59], [8.583, 12.564, 27.59], [8.44, 1.78, 29.777], [13.148, 0.906, 29.777], [10.58, 0.031, 29.777], [8.868, 4.403, 29.777], [13.576, 3.529, 29.777], [11.008, 2.654, 29.777], [9.296, 7.026, 29.777], [6.728, 6.152, 29.777], [11.436, 5.278, 29.777], [9.724, 9.65, 29.777], [7.156, 8.775, 29.777], [11.864, 7.901, 29.777], [10.152, 12.273, 29.777], [7.584, 11.398, 29.777], [12.292, 10.524, 29.777], [8.012, 14.022, 29.777], [12.72, 13.147, 29.777]]}, "structure_relaxed_by_DFT": {"cell_angstrom": [[7.277, 0.0, 0.0], [0.0, 14.865, 0.0], [0.0, 0.0, 35.277]], "elements": ["O", "O", "O", "O", "O", "O", "O", "O", "O", "O", "W", "W", "W", "W", "O", "O", "O", "O", "W", "W", "W", "W", "O", "O", "O", "O", "O", "O", "O", "O", "O", "O", "O", "O", "O", "O", "O", "O", "O", "O", "O", "O", "W", "W", "W", "W", "O", "O", "O", "O", "W", "W", "W", "W", "O", "O", "O", "O", "O", "O", "O", "O", "O", "O", "O", "O", "O", "O", "O", "O", "O", "O", "O", "O", "W", "W", "W", "W", "O", "O", "O", "O", "W", "W", "W", "W", "O", "O", "O", "O", "O", "O", "O", "O", "O", "O", "O", "O", "O", "O", "O", "O", "O", "O", "O", "O", "W", "W", "W", "W", "O", "O", "O", "O", "W", "W", "W", "W", "O", "O", "O", "O", "O", "O", "O", "O", "O", "O", "Rh", "Rh", "Rh", "Rh", "Rh", "Rh", "Rh", "Rh", "Rh", "Rh", "Rh", "Rh", "Rh", "Rh", "Rh", "Rh", "Rh", "Rh", "Rh", "Rh", "Rh", "Rh", "Rh", "Rh", "Rh", "Rh", "Rh", "Rh", "Rh", "Rh", "Rh", "Rh", "Rh", "Rh", "Rh", "Rh", "Rh", "Rh", "Rh", "Rh", "Rh", "Rh", "Rh", "Rh", "Rh", "Rh", "Rh", "Rh", "Rh", "Rh", "Rh", "Rh", "Rh", "Rh", "Rh", "Rh", "Rh", "Rh", "Rh", "Rh", "Rh", "Rh", "Rh", "Rh", "Rh", "Rh", "Rh", "Rh"], "positions_angstrom": [[2.496, 3.862, 5.516], [2.496, 11.294, 5.516], [5.544, 0.292, 5.5], [5.544, 7.724, 5.5], [6.014, 5.604, 7.262], [6.014, 13.036, 7.262], [0.443, 0.199, 7.166], [0.443, 7.631, 7.166], [0.349, 3.53, 7.195], [0.349, 10.962, 7.195], [5.916, 3.893, 7.898], [5.916, 11.325, 7.898], [2.147, 7.356, 7.901], [2.147, 14.789, 7.901], [2.436, 1.771, 7.266], [2.436, 9.203, 7.266], [1.993, 5.554, 7.687], [1.993, 12.986, 7.687], [2.249, 3.606, 7.164], [2.249, 11.038, 7.164], [5.81, 0.164, 7.158], [5.81, 7.596, 7.158], [4.001, 7.247, 7.718], [4.001, 14.679, 7.718], [4.058, 3.915, 7.767], [4.058, 11.347, 7.767], [5.695, 1.956, 7.661], [5.695, 9.389, 7.661], [6.216, 4.09, 9.584], [6.216, 11.522, 9.584], [1.895, 0.189, 9.588], [1.895, 7.621, 9.588], [6.154, 7.292, 9.467], [6.154, 14.724, 9.467], [1.942, 3.378, 9.484], [1.942, 10.81, 9.484], [2.492, 5.518, 11.187], [2.492, 12.951, 11.187], [4.108, 3.466, 11.165], [4.108, 10.898, 11.165], [4.07, 0.284, 11.188], [4.07, 7.716, 11.188], [2.287, 7.246, 11.736], [2.287, 14.679, 11.736], [5.888, 3.876, 11.767], [5.888, 11.308, 11.767], [6.212, 1.935, 11.24], [6.212, 9.367, 11.24], [5.605, 5.664, 11.728], [5.605, 13.096, 11.728], [5.929, 0.155, 11.164], [5.929, 7.587, 11.164], [2.243, 3.537, 11.184], [2.243, 10.969, 11.184], [0.48, 4.001, 11.773], [0.48, 11.433, 11.773], [0.415, 7.172, 11.783], [0.415, 14.605, 11.783], [2.046, 1.812, 11.741], [2.046, 9.245, 11.741], [2.609, 7.055, 13.41], [2.609, 14.488, 13.41], [5.633, 3.508, 13.427], [5.633, 10.941, 13.427], [2.61, 3.924, 13.506], [2.61, 11.356, 13.506], [5.634, 0.377, 13.523], [5.634, 7.81, 13.523], [6.185, 5.6, 15.192], [6.176, 13.034, 15.196], [0.563, 0.256, 15.13], [0.554, 7.688, 15.136], [0.481, 3.441, 15.137], [0.468, 10.883, 15.137], [5.994, 3.854, 15.728], [5.979, 11.288, 15.74], [2.312, 7.306, 15.753], [2.325, 14.739, 15.755], [2.632, 1.775, 15.219], [2.618, 9.214, 15.232], [2.039, 5.518, 15.675], [2.043, 12.952, 15.669], [2.349, 3.579, 15.165], [2.334, 11.018, 15.166], [5.97, 0.15, 15.188], [5.958, 7.585, 15.189], [4.163, 7.163, 15.743], [4.175, 14.597, 15.763], [4.138, 3.96, 15.764], [4.123, 11.389, 15.782], [5.767, 1.897, 15.748], [5.76, 9.335, 15.745], [6.309, 3.998, 17.456], [6.292, 11.444, 17.466], [2.077, 0.146, 17.481], [2.075, 7.595, 17.479], [6.354, 7.196, 17.304], [6.433, 14.619, 17.324], [2.016, 3.388, 17.307], [1.932, 10.843, 17.331], [2.58, 5.518, 19.158], [2.537, 12.936, 19.244], [4.188, 3.497, 19.157], [4.148, 10.946, 19.033], [4.259, 0.194, 19.052], [4.238, 7.648, 19.198], [2.41, 7.353, 19.602], [2.444, 14.797, 19.604], [6.02, 3.745, 19.593], [5.963, 11.17, 19.603], [6.278, 1.845, 19.226], [6.252, 9.288, 19.191], [5.789, 5.626, 19.565], [5.791, 13.061, 19.617], [6.117, -0.009, 19.002], [6.086, 7.433, 18.991], [2.33, 3.619, 18.987], [2.286, 11.047, 19.006], [0.637, 3.946, 19.699], [0.577, 11.338, 19.774], [0.512, 7.221, 19.718], [0.548, 14.659, 19.791], [2.219, 1.865, 19.615], [2.209, 9.298, 19.656], [2.586, 7.164, 21.329], [2.866, 14.723, 21.298], [5.865, 3.558, 21.322], [5.572, 10.895, 21.287], [8.48, 1.811, 23.292], [13.209, 0.907, 23.295], [10.612, 0.041, 23.226], [8.928, 4.41, 23.283], [13.614, 3.545, 23.252], [11.03, 2.688, 23.29], [9.384, 7.047, 23.255], [6.787, 6.192, 23.285], [11.493, 5.302, 23.302], [9.771, 9.698, 23.287], [7.224, 8.792, 23.289], [11.966, 7.908, 23.293], [10.199, 12.274, 23.3], [7.676, 11.416, 23.292], [12.372, 10.554, 23.211], [8.038, 14.044, 23.289], [12.775, 13.196, 23.295], [10.042, 1.498, 25.417], [7.464, 0.629, 25.433], [12.149, -0.242, 25.403], [10.462, 4.124, 25.433], [7.871, 3.263, 25.403], [12.598, 2.377, 25.428], [10.903, 6.755, 25.438], [8.341, 5.887, 25.405], [13.042, 5.001, 25.427], [11.344, 9.387, 25.393], [8.77, 8.492, 25.417], [13.468, 7.625, 25.43], [11.756, 11.992, 25.422], [9.183, 11.118, 25.434], [6.614, 10.247, 25.428], [9.602, 13.744, 25.431], [7.042, 12.871, 25.43], [11.583, 1.199, 27.55], [9.015, 0.325, 27.55], [6.446, -0.55, 27.55], [12.011, 3.822, 27.55], [9.443, 2.948, 27.55], [6.874, 2.073, 27.55], [12.439, 6.445, 27.55], [9.871, 5.571, 27.55], [7.302, 4.697, 27.55], [12.867, 9.069, 27.55], [10.299, 8.194, 27.55], [7.73, 7.32, 27.55], [13.295, 11.692, 27.55], [10.727, 10.817, 27.55], [8.158, 9.943, 27.55], [11.155, 13.44, 27.55], [8.586, 12.566, 27.55], [8.444, 1.782, 29.737], [13.152, 0.908, 29.737], [10.584, 0.033, 29.737], [8.872, 4.405, 29.737], [13.58, 3.531, 29.737], [11.012, 2.656, 29.737], [9.3, 7.028, 29.737], [6.732, 6.154, 29.737], [11.44, 5.28, 29.737], [9.728, 9.652, 29.737], [7.16, 8.777, 29.737], [11.868, 7.903, 29.737], [10.156, 12.275, 29.737], [7.588, 11.4, 29.737], [12.296, 10.526, 29.737], [8.016, 14.024, 29.737], [12.724, 13.149, 29.737]]}, "run_times": ["search of a film's placings with PET-MAD (196 atoms): 215 s on 16 vCPUs (AMD EPYC).", "r²SCAN+rVV10 relaxation of a slab, 6 runs (68 to 196 atoms): 62 to 5,013 s each on 16 vCPUs (AMD EPYC, Intel Xeon).", "r²SCAN+rVV10 levels of a slab (196 atoms): 264 s on 16 vCPUs (AMD EPYC)."]}